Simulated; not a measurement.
{"formula": "Gd3MoO7", "space_group": "P2_12_12_1", "property": "a calculation that gave no result", "of": {"calculation": "a core-hole calculation", "settings": {"element": "O", "functional": "hse06"}}, "method": {"name": "a core-hole calculation in HSE06, for the crystal as relaxed in r²SCAN+U (U = 2.7 eV on Mo)", "program": "dft"}, "notes": ["The remaining notes are on the crystal's structure and ground state.", "The gap in r²SCAN+U may be too narrow, but a U on Mo or W can also open a gap in a crystal that is really a metal.", "r²SCAN+U can choose the wrong magnetic order, or give one to a crystal that really has none."], "structure": {"cell": {"a": 7.489, "b": 7.473, "c": 10.569}, "sites": [["Gd", "4a", 0.038, 0.0134, 0.2443], ["Gd", "4a", 0.1987, 0.2535, 0.5173], ["Gd", "4a", 0.217, 0.2444, 0.9673], ["Mo", "4a", 0.004, 0.5, 0.7495], ["O", "4a", 0.0006, 0.7674, 0.3826], ["O", "4a", 0.038, 0.7483, 0.116], ["O", "4a", 0.0892, 0.2539, 0.7432], ["O", "4a", 0.1244, 0.5535, 0.6023], ["O", "4a", 0.1799, 0.9626, 0.6246], ["O", "4a", 0.1977, 0.5323, 0.8724], ["O", "4a", 0.2169, 0.961, 0.8725]], "relaxed_in": "r²SCAN+U (U = 2.7 eV on Mo)", "starting_structure": "a calculated one from the Materials Project"}, "ground_state": {"method": "r²SCAN+U", "program": "dft", "energy_above_hull_meV_per_atom": 0, "magnetic_order": "antiferromagnetic"}, "notes_on_the_results": {"notes": ["The DFT code gave no binding energy, since with the hole the supercell's moments or occupations changed by more than it allows for a hole."]}, "run_times": {"this_calculation": ["HSE06 single point (44 atoms, 18 k-points, spin-polarised): 2.6 h on 16 vCPUs (AMD EPYC).", "PBEsol+U DFPT permittivity and Born charges with their ground state (44 atoms, 36 k-points, further k-points of its own for the field's response, spin-polarised): 6.1 min on 16 vCPUs (AMD EPYC).", "pydefect, image-charge correction: 3 s on 4 vCPUs (AMD EPYC).", "HSE06 ΔSCF core-level binding energy from a ground state and a core-hole run, with its final state rejected (88 atoms, 9 k-points, spin-polarised): 95 min on 32 vCPUs (AMD EPYC).", "Together these used 94 vCPU-hours."]}}